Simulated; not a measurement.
{"formula": "Y3Al4", "space_group": "Immm", "property": "magnetic moments under pressure", "method": {"name": "r²SCAN, from cells of slightly less and more volume with the shape and atoms relaxed, at 0 K", "program": "dft", "known_error": "In our tests of r²SCAN on three strongly magnetic metals, the net moment's fall with pressure was within 12% of the measured one in two of them, but three times too small in YFe₂, and in 29 crystals whose d ln m/d ln V was 1 or more, another meta-GGA found no magnetic order in half, and typically differed by a factor of two in the rest."}, "notes": ["The remaining notes are on the crystal's structure and ground state.", "r²SCAN can give a metal moments that are too large, or that the real one lacks, and can choose the wrong order."], "caution": "The crystal's structure or ground state is in some doubt; see the notes after the results.", "values": {"log_moment_slope_with_log_volume": -0.53, "hydrostatic_bulk_modulus_GPa": 65.0}, "structure": {"cell": {"a": 3.698, "b": 4.456, "c": 19.596}, "sites": [["Y", "2a", 0, 0, 0], ["Y", "4j", 0.5, 0, 0.3061], ["Al", "4i", 0, 0, 0.4339], ["Al", "4j", 0.5, 0, 0.1388]], "relaxed_in": "r²SCAN", "starting_structure": "a calculated one from the Alexandria database"}, "ground_state": {"method": "r²SCAN", "program": "dft", "energy_above_hull_meV_per_atom": 26, "magnetic_order": "ferromagnetic", "kind_of_order_is_decided_in_this_method": false}, "notes_on_the_results": {"notes": ["With 2% less and more volume (steps of 0.02 in ln V), and the shape and atoms relaxed, in the same magnetic order, the pressure changes by +1.36 and −1.25 GPa, which is a bulk modulus of 65.0 GPa. Each 1% of volume changes a by 0.64%, b by 0.15% and c by 0.21%.", "The integral of the spin density's size, which is 0.17 μB per atom, changes by +0.90% when squeezed and by −1.20% when stretched, so d ln m/d ln V is −0.53. The net moment changes by +0.015 and −0.022 μB per formula unit.", "The remaining notes are on the crystal's structure and ground state.", "The magnetic order is undecided, since the lowest states are too close to rank with confidence."]}, "run_times": {"this_property": ["r²SCAN relaxation in a fixed cell, 6 runs (7 atoms, 560 k-points, spin-polarised): from 12 s (1 step) to 17 s (3 steps) on 16 vCPUs (AMD EPYC), summing to 87 s."]}}